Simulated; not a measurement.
{"property": "how strain changes a hop's barrier", "host": "bixbyite Sc2O3", "formula": "Sc2O3", "defect": "an interstitial Pt", "symbol": "Pt_i", "method": "Plane-wave PAW DFT, in a supercell of 160 sites with one k-point away from Γ, Gaussian smearing of 0.01 eV and no symmetry, at 0 K and without vibrations, dispersion or spin–orbit coupling. The starts are the lowest form and the highest saddle of the lowest path for long-range travel that a search with elastic bands had found in r²SCAN, without strain and with an older build. r²SCAN relaxed the atoms to 0.005 eV/Å without strain, and to 0.01 at each strain of the series. The saddle, to twice those forces, came from a minimum-mode search that tested its curvature and order once but not its ends, and was mostly followed by relaxations across that mode and our own Newton steps along it. HSE06 and PBEsol each moved the atoms again, without strain. Each method has its own lattice and elastic constants, and its cutoff's middle is 570 eV in r²SCAN, 510 eV in HSE06 and 510 eV in PBEsol. Each relaxed cell was searched for lower electronic states. A strained one starts from the unstrained structure and magnetic order, so another form may come lower under strain. Dipoles come from the stress less the perfect supercell's, averaged over the defect's own symmetry. Charged formation energies have Kumagai and Oba's correction, with r²SCAN's static permittivity and its slope in the strain. Their dipoles take the band edge's own slope, in place of the program's estimated offset. A barrier is a plain difference of energies.", "known_error": "This kind missed its check against measurements. The main methods missed five measured migration volumes, all small, by 93% of their mean size on average. Only one was in a host with a gap, germanium, where r²SCAN has the right sign but over twice the size. No saddle's anisotropy was checked. A migration volume can depend on the supercell's size, mostly in oxides and Ge. In r²SCAN a larger supercell changed 13 of 77 migration volumes by over 10% and 0.5 Å³, with a median of 19% among those. Ten of them were among the 32 in oxides, and two among the five in Ge.", "definitions": "Strain and stress are positive in tension. The conventional cell's a lies along x and its b in the plane of x and y, and tensors are listed as xx, yy, zz, yz, xz and xy. The elastic dipole is minus the formation energy's slope in the strain, with the atoms' chemical potentials fixed. The relaxation volume is that energy's slope in the pressure, where 1 Å³ is 6.24 meV/GPa. It's the crystal's change of volume at a fixed number of sites. An atom's listed neighbours are only its nearest, and may leave out bonds that are over about a tenth longer. A charged defect's values depend on where its electrons go, and have the Fermi level tied to the valence band's top unless they name the conduction band. Where a strain splits either edge, dipoles and slopes take its mean. The barrier is the saddle's energy over the lowest form's, which needn't lie beside it, and leaves out the defect's formation. The migration dipole is the saddle's less the mean over the lowest form's orientations, and a positive migration volume means that pressure raises the barrier. Under biaxial strain the crystal is a film on the named plane with a free face, and under uniaxial stress a bar along the named direction with free sides, both by linear elasticity. Slopes are for the printed orientation under each equivalent plane or direction. The series takes at each sign the one that lowers the energy most, as if the defect could turn, and does so for the form and the saddle separately, so it gives the easiest copy of this hop, which needn't be enough for long-range travel. The barrier's slopes hold only while a strain splits the lowest form's orientations by less than kT.", "notes": ["Another form lay within 0.15 eV of the lowest, and could fall below it under strain.", "This charge needn't be the stable one at a given Fermi level.", "The series changes the barrier by more than the margin at which the search met another saddle on this path. No such rival was strained, so at the larger strains this needn't be the barrier to travel."], "host_crystal": {"space_group": "Ia-3", "a_b_c_Å": {"r²SCAN": [9.834, 9.834, 9.834], "HSE06": [9.825, 9.825, 9.825], "PBEsol": [9.788, 9.788, 9.788]}, "volume_per_atom_Å3": {"r²SCAN": 11.89, "HSE06": 11.85, "PBEsol": 11.72}, "bulk_modulus_GPa": {"r²SCAN": 182, "HSE06": 182, "PBEsol": 179}, "elastic_constants_in_r²SCAN_GPa": {"C11": 288, "C12": 129, "C44": 93}, "band_gap_eV": {"r²SCAN": 4.44, "HSE06": 5.71, "PBEsol": 3.86}, "gap_under_pressure_meV_per_GPa": {"r²SCAN": 8.3, "HSE06": 8.1, "PBEsol": 6.1}}, "lowest_form": {"charge": 2, "net_spin_μB": 0, "structure_in_r²SCAN": {"point_group_within_0.1_Å": "1", "in_words": "One Pt lies between the sites, with 4 O at 2.02 to 2.10 Å and 4 Sc at 2.53 to 2.65 Å. The host's other largest moves are Sc by 0.43 Å, O by 0.42 Å and Sc by 0.31 Å.", "nearest_atoms_Å": ["Pt 0.00 0.00 0.00", "O -2.01 0.16 -0.03", "O -0.22 0.08 -2.03", "O 0.08 0.14 2.07", "O 2.10 -0.19 0.04", "O 0.44 -2.46 -0.06", "Sc -1.22 1.91 -1.13", "Sc -1.39 -1.42 1.61", "Sc 1.41 -1.42 -1.62", "Sc 1.71 1.47 1.40"]}, "Bader_charges_and_volumes_in_r²SCAN": "Pt +0.75 e and 14.7 Å³; the perfect host's O -1.40 e and 14.1 Å³; the perfect host's Sc +2.10 e and 8.6 Å³", "elastic_dipole_eV": {"r²SCAN": [8.7, 30.0, 11.3, 2.3, -2.5, -1.7], "HSE06": [8.4, 30.0, 11.2, 2.3, -2.8, -1.6], "PBEsol": [8.7, 28.9, 11.2, 2.1, -2.4, -1.7]}, "relaxation_volume_Å3": {"r²SCAN": 14.7, "HSE06": 14.5, "PBEsol": 14.5}, "relaxation_volume_with_the_Fermi_level_at_the_conduction_band_Å3": {"r²SCAN": 17.3, "HSE06": 17.1, "PBEsol": 16.5}}, "saddle": {"charge": 2, "net_spin_μB": 0, "structure_in_r²SCAN": {"point_group_within_0.1_Å": "1", "in_words": "One Pt lies between the sites, with 2 O at 1.94 to 1.95 Å, 1 O at 2.11 Å and 5 Sc at 2.57 to 2.74 Å. The host's other largest moves are O by 0.41 Å, O by 0.35 Å, O by 0.33 Å and Sc by 0.32 Å.", "nearest_atoms_Å": ["Pt 0.00 0.00 0.00", "O -1.35 -0.70 -1.20", "O -1.25 1.15 0.95", "O 1.33 -1.21 -1.10", "O 1.23 -1.18 1.66", "Sc 2.57 0.14 -0.01", "Sc 0.26 -2.60 0.15", "Sc 0.18 -0.12 -2.67", "Sc 0.20 0.40 2.66", "Sc 0.22 2.73 -0.12"]}, "Bader_charges_and_volumes_in_r²SCAN": "Pt +0.65 e and 15.3 Å³", "elastic_dipole_eV": {"r²SCAN": [25.3, 19.3, 25.7, -8.0, 0.7, -0.1], "HSE06": [25.4, 19.0, 25.8, -7.7, 0.6, -0.2], "PBEsol": [24.5, 19.2, 25.3, -7.5, 0.5, 0.1]}, "relaxation_volume_Å3": {"r²SCAN": 20.6, "HSE06": 20.5, "PBEsol": 20.5}, "relaxation_volume_with_the_Fermi_level_at_the_conduction_band_Å3": {"r²SCAN": 23.2, "HSE06": 23.1, "PBEsol": 22.5}}, "hop": {"largest_moves_between_its_ends": "Pt by (-0.1, -0.7, 0.1) Å", "barrier_eV": {"r²SCAN": 1.35, "HSE06": 1.32, "PBEsol": 1.27}, "migration_dipole_eV": {"r²SCAN": [8.6, 2.6, 9.0, -8.0, 0.7, -0.1], "HSE06": [8.8, 2.4, 9.2, -7.7, 0.6, -0.2], "PBEsol": [8.2, 2.9, 9.0, -7.5, 0.5, 0.1]}, "migration_volume_Å3": {"r²SCAN": 5.9, "HSE06": 6.0, "PBEsol": 6.0}, "slopes_of_the_barrier": {"meV_per_%_of_biaxial_strain": {"(0 0 1)": {"r²SCAN": -30, "HSE06": -32, "PBEsol": -28}, "(0 1 0)": {"r²SCAN": -153, "HSE06": -160, "PBEsol": -146}, "(1 0 0)": {"r²SCAN": -39, "HSE06": -39, "PBEsol": -44}}, "meV_per_%_of_strain_under_uniaxial_stress": {"[1 1 0]": {"r²SCAN": -11, "HSE06": -9, "PBEsol": -11}, "[1 -1 0]": {"r²SCAN": -12, "HSE06": -15, "PBEsol": -10}, "[1 0 -1]": {"r²SCAN": -50, "HSE06": -53, "PBEsol": -49}, "[1 0 1]": {"r²SCAN": -67, "HSE06": -69, "PBEsol": -61}, "[0 1 -1]": {"r²SCAN": -114, "HSE06": -111, "PBEsol": -110}, "[0 1 1]": {"r²SCAN": 84, "HSE06": 81, "PBEsol": 77}}}, "classical_rates_with_an_assumed_prefactor_of_1e13_per_s": {"at_400_°C": {"log10_of_hops_per_s": {"r²SCAN": 2.9, "HSE06": 3.1, "PBEsol": 3.5}, "factor_at_1_GPa_of_pressure": {"r²SCAN": 0.53, "HSE06": 0.52, "PBEsol": 0.52}, "range_of_the_methods_in_decades": 0.6}}}, "agreement_of_the_methods": "Each of the defect's volumes and slopes has 3 methods. Of the 14 that aren't close to zero, they agree on every sign, and their range is a median 7% of the largest size.", "series_in_r²SCAN": {"hydrostatic_pressure": {"volume_change_%": [-1.5, 0.0, 1.5], "pressure_GPa": [2.83, 0.0, -2.64], "lowest_form": {"mean_distance_from_Pt_to_its_4_nearest_O_Å": [2.055, 2.06, 2.064]}, "saddle": {"mean_distance_from_Pt_to_its_3_nearest_O_Å": [1.995, 1.998, 2.0]}, "barrier_eV": [1.448, 1.346, 1.246]}, "biaxial_strain_on_(0 0 1)_unless_another_is_named": {"strain_%": [-2.0, -1.0, 0.0, 1.0, 2.0], "stress_GPa": [-6.42, -3.11, 0.0, 2.92, 5.64], "volume_change_per_unit_strain": 1.1, "lowest_form": {"plane": ["(0 1 0)", "(0 1 0)", null, "(1 0 0)", "(1 0 0)"], "mean_distance_from_Pt_to_its_4_nearest_O_Å": [2.04, 2.05, 2.06, 2.059, 2.058]}, "saddle": {"plane": ["(0 0 1)", "(0 0 1)", null, "(0 1 0)", "(0 1 0)"], "mean_distance_from_Pt_to_its_3_nearest_O_Å": [1.995, 1.996, 1.998, 2.001, 2.007]}, "barrier_eV": [1.884, 1.622, 1.346, 1.343, 1.335]}, "uniaxial_stress_along_[1 1 0]_unless_another_is_named": {"strain_%": [-1.0, 0.0, 1.0], "stress_GPa": [-2.34, 0.0, 2.25], "volume_change_per_unit_strain": 0.42, "lowest_form": {"direction": ["[1 0 1]", null, "[0 1 1]"], "mean_distance_from_Pt_to_its_4_nearest_O_Å": [2.055, 2.06, 2.059]}, "saddle": {"direction": ["[0 1 1]", null, "[0 1 -1]"], "mean_distance_from_Pt_to_its_3_nearest_O_Å": [1.995, 1.998, 1.996]}, "barrier_eV": [1.392, 1.346, 1.317]}}, "run_times": ["r²SCAN relaxation and search for lower states of the perfect supercell, in the DFT code (160 atoms): 311 s on 8 vCPUs (AMD EPYC).", "r²SCAN relaxation and search for lower states, in the DFT code (161 atoms): 485 s on 8 vCPUs (AMD EPYC 9755).", "r²SCAN relaxations and searches for lower states under strain of the perfect supercell, in the DFT code, 7 runs (160 atoms): 413 to 1,122 s each on 8 vCPUs (AMD EPYC).", "r²SCAN relaxations and searches for lower states under strain, in the DFT code (161 atoms): 3,344 s on 8 vCPUs (AMD EPYC 9755).", "r²SCAN saddle search and search for lower states, in the DFT code (161 atoms): 1,649 s on 8 vCPUs (AMD EPYC 9755).", "r²SCAN saddle searches and searches for lower states under strain, in the DFT code (161 atoms): 4,643 s on 8 vCPUs (AMD EPYC 9755).", "HSE06 relaxation and search for lower states of the perfect supercell, in the DFT code (160 atoms): 33 s on one H200.", "HSE06 relaxation and search for lower states, in the DFT code (161 atoms): 44 s on one H100.", "HSE06 saddle search and search for lower states, in the DFT code (161 atoms): 63 s on one H100.", "PBEsol relaxation and search for lower states of the perfect supercell, in the DFT code (160 atoms): 114 s on 8 vCPUs (AMD EPYC).", "PBEsol relaxation and search for lower states, in the DFT code (161 atoms): 178 s on 8 vCPUs (AMD EPYC 9755).", "PBEsol saddle search and search for lower states, in the DFT code (161 atoms): 236 s on 8 vCPUs (AMD EPYC 9755)."]}